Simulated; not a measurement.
{"material": "amorphous Sb₁₅Si₁₅Se₇₀", "nominal_atomic_percent": {"Sb": 15.0, "Se": 70.0, "Si": 15.0}, "how_its_cells_were_made": "A learned potential (a NEP) cooled 6 melts of about 100 atoms (starting temperature 1200 K) at 0.7 K/ps, under 0.3 GPa, and another, PET-MAD, annealed them. VASP, in r²SCAN+rVV10 without spin, then relaxed each glass's atoms and volume at 0 K. The melts were cooled under a load, which was chosen to bring six trial glasses near their measured densities. So fast a quench leaves more disorder than a real glass has, and the composition may really crystallise or unmix.", "cell": "Number 4 of 6. One cell's values scatter about the glass's.", "atoms_in_the_cell": {"Sb": 16, "Se": 72, "Si": 15}, "structure": {"method": "A learned potential's quench, last relaxed in r²SCAN+rVV10 by our DFT code.", "cubic_cell_side_angstrom": 14.674, "positions_angstrom": {"Sb": [[5.23, 12.06, 9.06], [3.33, 1.58, 5.67], [2.64, 14.06, 14.22], [11.45, 9.95, 1.34], [12.4, 2.96, 2.62], [11.96, 1.31, 14.13], [1.04, 12.51, 9.15], [5.36, 4.38, 4.89], [7.49, 0.65, 8.17], [9.35, 8.1, 6.66], [2.5, 12.66, 4.41], [9.05, 3.26, 1.89], [6.59, 10.64, 13.46], [4.07, 2.88, 13.03], [1.18, 9.37, 1.9], [6.12, 12.24, 5.23]], "Se": [[7.73, 11.0, 7.37], [1.97, 0.16, 1.99], [11.24, 4.01, 0.5], [3.89, 11.25, 6.19], [14.56, 11.37, 0.82], [1.14, 6.81, 1.9], [5.22, 14.26, 7.57], [4.38, 6.04, 8.79], [11.24, 12.35, 10.31], [11.37, 6.46, 6.87], [0.3, 6.95, 9.39], [2.02, 6.53, 5.74], [8.35, 9.3, 10.86], [11.61, 8.39, 10.19], [6.49, 3.11, 8.2], [6.34, 9.86, 4.01], [13.7, 6.69, 12.85], [3.57, 0.93, 10.49], [13.84, 4.23, 6.0], [4.58, 13.88, 3.58], [2.79, 4.58, 11.39], [11.63, 9.87, 13.41], [3.94, 4.7, 0.23], [11.86, 7.38, 1.29], [8.75, 5.82, 9.58], [10.6, 13.66, 6.88], [10.24, 3.03, 7.73], [3.46, 9.83, 2.89], [2.21, 3.25, 3.9], [6.15, 3.29, 11.48], [2.28, 3.2, 7.54], [5.0, 6.25, 3.15], [11.08, 0.7, 1.79], [4.88, 0.69, 14.29], [5.85, 8.54, 0.28], [14.61, 9.26, 4.27], [5.79, 7.93, 8.52], [1.35, 1.63, 13.32], [8.04, 14.3, 0.44], [8.86, 9.96, 1.19], [1.46, 8.64, 10.6], [2.28, 9.4, 14.11], [14.3, 0.07, 1.94], [4.82, 10.09, 11.52], [12.83, 0.84, 10.99], [7.7, 5.26, 0.78], [13.63, 12.58, 2.61], [0.12, 12.11, 11.57], [9.83, 1.57, 12.52], [9.91, 6.48, 12.99], [6.13, 6.64, 12.05], [13.4, 5.63, 4.15], [1.47, 14.53, 5.98], [9.43, 11.96, 4.11], [6.77, 13.5, 12.1], [7.85, 5.15, 5.45], [8.13, 1.9, 14.02], [13.36, 0.4, 8.73], [1.28, 1.18, 11.0], [12.36, 4.62, 10.02], [3.94, 13.34, 11.09], [11.13, 9.99, 6.93], [9.63, 8.06, 4.05], [13.81, 11.7, 7.57], [8.85, 13.13, 13.35], [5.95, 2.75, 2.91], [10.51, 3.87, 4.06], [7.6, 12.56, 10.06], [12.21, 13.26, 13.8], [2.21, 10.11, 8.95], [4.99, 11.99, 0.37], [8.02, 1.26, 5.64]], "Si": [[6.21, 8.46, 10.7], [13.1, 6.7, 10.65], [12.84, 13.27, 11.65], [8.52, 9.95, 3.43], [1.44, 4.29, 5.76], [12.21, 13.08, 8.38], [8.19, 3.28, 6.69], [9.68, 11.61, 6.38], [4.92, 5.15, 10.84], [0.53, 7.07, 4.1], [11.77, 7.62, 13.71], [9.68, 7.41, 10.94], [10.67, 5.12, 8.55], [4.12, 9.89, 0.69], [5.71, 4.67, 1.67]]}}, "density": {"method": "The volume that VASP's r²SCAN+rVV10 gave after the learned potential's quench.", "known_error": "It was about 4% under the measured density in 32 chalcogenide glasses and films.", "g_per_cm3": 4.23}, "thermal_conductivity": {"method": "Calculated by the harmonic theory of Allen and Feldman, in r²SCAN+rVV10 without spin, by our plane-wave PAW DFT code. That relaxed the cell's atoms again at its volume, to 0.003 eV/Å, and found its force constants by perturbation theory, at 300 eV and Γ. They were interpolated to 4×4×4 wavevectors. The long-ranged forces of the Born charges are left out in this cell, where the filled and empty levels at that k-point, which may be a defect's, lie within 0.5 eV, and the levels there are smeared by 0.05 eV. A mode's diffusivity sums its couplings to the others by the heat flux, and we gave that sum's delta function a Gaussian's standard deviation of 0.39 meV, which is four spacings of the lower half of the modes. The modes have Bose–Einstein statistics, and the structure is frozen at every temperature. Anharmonicity, the long free paths of sound waves, any electrons' heat and a film's interfaces are left out.", "known_error": "It usually reads low, and it failed its check on changes. For about 35 chalcogenide glasses and films at room temperature, it gave a median of about 0.75 of the measured value, and 0.6 to 1.15 for eight in ten. Most bulk selenides read about 0.7, as did Ge₂Sb₂Te₅, the best-measured film, while one laboratory's films and two Te-rich glasses mostly read high. It followed the changes among bulk Ge–Ga–Se glasses, but among like tellurides it did worse than assuming none. Other temperatures are unchecked, and many such glasses soften or crystallise below 600 K.", "at_300_k_w_per_m_k": 0.121, "along_x_y_and_z_at_300_k_w_per_m_k": [0.118, 0.115, 0.128], "by_temperature_w_per_m_k": {"100 K": 0.11, "150 K": 0.116, "200 K": 0.118, "250 K": 0.12, "300 K": 0.121, "400 K": 0.121, "500 K": 0.122, "600 K": 0.122}}, "run_times": ["r²SCAN+rVV10 relaxation, perturbation theory and Allen–Feldman sums in our DFT code (103 atoms): 1,390 s on 16 vCPUs (AMD EPYC)."]}